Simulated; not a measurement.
{"formula": "Zr3C2Sb", "space_group": "P6_3/mmc", "property": "electric field gradients and quadrupole couplings", "method": {"name": "r²SCAN", "program": "dft", "known_error": "In our tests on 74 crystals, 83 quadrupole couplings of various elements lay typically 10% from the measured ones, and within 25% four times in five, though small ones can be far off."}, "notes": ["The gradients are for atoms at rest. Vzz is the tensor's principal value of largest size. A coupling is the size of eQVzz/h, for the isotope's tabulated quadrupole moment Q (Stone, IAEA, INDC(NDS)-0833, 2021). A site's number counts its element's sites in the structure's order.", "Spin–orbit coupling is left out, which can move the gradients at and beside Sb. In our tests it moved some heavy elements' by next to nothing, and Bi's in Bi₂Se₃ by over half."], "caution": "Some of these results are doubtful; see the notes after them.", "structure": {"cell": {"a": 3.41, "c": 19.455}, "sites": [["Zr", "2a", 0, 0, 0], ["Zr", "4f", "1/3", "2/3", 0.1313], ["C", "4f", "1/3", "2/3", 0.5717], ["Sb", "2b", 0, 0, 0.25]], "relaxed_in": "r²SCAN", "starting_structure": "a calculated one from the Open Quantum Materials Database"}, "values": {"sites": {"Zr1": {"Vzz_1e21_V_per_m2": -0.07, "asymmetry": 0.0, "isotope": "91Zr", "quadrupole_coupling_size_MHz": 0.282, "highest_NQR_line_MHz": 0.085}, "Zr2": {"Vzz_1e21_V_per_m2": 3.74, "asymmetry": 0.0, "isotope": "91Zr", "quadrupole_coupling_size_MHz": 15.9, "highest_NQR_line_MHz": 4.78}, "C": {"Vzz_1e21_V_per_m2": 0.37, "asymmetry": 0.0}, "Sb": {"Vzz_1e21_V_per_m2": -23.0, "asymmetry": 0.0, "Vzz_axis": "along c", "isotope": "121Sb", "quadrupole_coupling_size_MHz": 302, "highest_NQR_line_MHz": 90.5}}}, "ground_state": {"method": "r²SCAN", "program": "dft", "energy_above_hull_meV_per_atom": 0, "magnetic_order": "none"}, "notes_on_the_results": {"notes": ["By Löwdin's projections, Sb's p orbital along the axis of Vzz holds 1.35 electrons, and the two across it 1.12 each on average. These counts move charge from anions to cations, so they compare only between sites with like neighbours, and to about 0.03 electron. In our tests such counts followed large changes of a gradient, but not always those of about 10%.", "At Zr1, Zr2 and C, a coarser mesh of k-points may change the gradient by up to a quarter, or by 0.04 × 10²¹ V/m² where it is small."]}, "run_times": {"this_property": ["r²SCAN single point with electric field gradients (12 atoms, 1,444 k-points): 11 s on 16 vCPUs (AMD EPYC).", "r²SCAN single point with electric field gradients (12 atoms, 675 k-points): 12 s on 4 vCPUs (AMD EPYC).", "r²SCAN single point (12 atoms, 675 k-points): 20 s on 4 vCPUs (AMD EPYC).", "Together these used 5.1 vCPU-minutes."]}}